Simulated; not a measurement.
{"formula": "Cd3ZnS4", "space_group": "P-43m", "property": "Raman spectrum", "method": {"name": "harmonic modes at Γ, from force constants, Born charges and Raman tensors by perturbation theory in r²SCAN, with Placzek's formula for a powder's areas at 532 nm and 300 K, off resonance", "program": "The DFT code, with our own scripts for the modes, their symmetries and their areas", "known_error": "In our tests on 40 insulators, half of 110 measured Raman lines were met within 1.4%, and nine in ten within 7%; the line of largest area was the one that is measured strongest in 8 of 10 crystals (whose spectra we took from memory), and no efficiency was set against a measured one."}, "notes": ["Strongest means of largest area. Widths aren't calculated, and a narrow line may stand taller.", "Only a few kinds of bond are examined in naming a mode's motion, so it may also stretch others.", "The remaining notes are on the crystal's structure and ground state.", "The gap in r²SCAN is typically 20 to 30% too narrow, by our tests."], "caution": "Some of these results are doubtful; see the notes after them.", "values": {"lines_allowed_by_symmetry": 6, "strongest_line_cm-1": 68, "strongest_line_percent_of_area": 40, "strongest_line_efficiency_1e-9_per_cm_per_sr": 150, "total_efficiency_1e-9_per_cm_per_sr": 370, "lines": [{"frequency_cm-1": 68, "symmetry": "T2", "area_percent_of_strongest": 100, "kinetic_energy_and_motion": "Cd 57%, Zn 31%"}, {"frequency_cm-1": 165, "symmetry": "T2", "area_percent_of_strongest": 2, "kinetic_energy_and_motion": "Cd 60%, Zn 37%"}, {"frequency_cm-1": 237, "symmetry": "T2", "area_percent_of_strongest": 61, "kinetic_energy_and_motion": "S 75%, Cd 16%"}, {"frequency_cm-1": 278, "symmetry": "T2", "area_percent_of_strongest": 20, "kinetic_energy_and_motion": "S 86%; stretches Zn–S"}, {"frequency_cm-1": 294, "symmetry": "E", "area_percent_of_strongest": "<1", "kinetic_energy_and_motion": "S 100%"}, {"frequency_cm-1": 299, "symmetry": "A1", "area_percent_of_strongest": 64, "kinetic_energy_and_motion": "S 100%; stretches Zn–S"}], "optical_modes_by_where_symmetry_allows_them": {"Raman": "A1 + E", "Raman and infrared": "4T2", "neither Raman nor infrared": "2T1"}, "mean_electronic_permittivity": 5.51}, "structure": {"cell": {"a": 5.753}, "sites": [["Cd", "3c", 0, 0.5, 0.5], ["Zn", "1a", 0, 0, 0], ["S", "4e", 0.2365, 0.2365, 0.2365]], "relaxed_in": "r²SCAN", "starting_structure": "a calculated one from the Materials Project"}, "ground_state": {"method": "r²SCAN", "program": "dft", "energy_above_hull_meV_per_atom": 13, "magnetic_order": "none"}, "notes_on_the_results": {"notes": ["With a least direct gap of only 1.74 eV in r²SCAN, the Raman strengths are rough, and in our test a gap of 1.2 eV gave ZnO the wrong strongest line. They grow fast as a gap narrows, so any error in the gap shows in them, and a laser of 2.33 eV that is near the real gap, or above it, gives other strengths, by resonance.", "Polar modes are given at their transverse frequencies, with only the Raman area that is scattered within about 15 cm⁻¹ of those. Their longitudinal and oblique waves scatter at other frequencies, up to 307 cm⁻¹, and are left out of the lines, the total and the shares.", "A separate calculation of its harmonic spectrum, by frozen waves, found no imaginary mode at its own wavevectors."]}, "run_times": {"this_property": ["r²SCAN DFPT Γ-point phonons, permittivity and Born charges with their ground state (8 atoms, 5×5×5 k-mesh, further k-points of its own for the field's response): 21 s on 16 vCPUs (AMD EPYC).", "r²SCAN DFPT Raman tensors and χ⁽²⁾ with their ground state (8 atoms, 4×4×4 k-mesh, 7×7×7 k-mesh for the density and further k-points of its own for the field's response): 80 s on 16 vCPUs (AMD EPYC).", "Together these used 27 vCPU-minutes."]}}